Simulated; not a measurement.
{"formula": "Mn4FeZnN2", "space_group": "P-6m2", "property": "electric field gradients and quadrupole couplings", "method": {"name": "r²SCAN", "program": "dft", "known_error": "In our tests on 74 crystals, none a known magnet or with a U, 83 quadrupole couplings lay typically 10% from the measured ones, but small ones can be far off, and in four salts with nearly degenerate d orbitals Fe's Mössbauer splittings were mostly 1.6 to 3 times too large."}, "notes": ["The gradients are for atoms at rest. Vzz is the tensor's principal value of largest size. A coupling is the size of eQVzz/h, for the isotope's tabulated quadrupole moment Q (Stone, IAEA, INDC(NDS)-0833, 2021). A site's number counts its element's sites in the structure's order.", "The gradients are those of the magnetic state, whose order, uneven filling of the orbitals or slight distortion can give a site a gradient or an asymmetry that the structure's symmetry forbids. Where it makes a site's atoms differ, the largest is given. An NQR line leaves out the hyperfine field of that order, which would split it.", "The remaining notes are on the crystal's structure and ground state.", "r²SCAN can give a metal moments that are too large, or that the real one lacks, and can choose the wrong order.", "r²SCAN's large moments on Mn made several metals' volumes over 5% too large in our tests.", "r²SCAN puts the magnetic metals Cr, Fe and Co too low in energy beside many of their compounds, so this crystal's energy above the hull may be too high."], "caution": "Some of these results are doubtful; see the notes after them.", "values": {"sites": {"Mn1": {"Vzz_1e21_V_per_m2": 1.09, "asymmetry": 0.08, "Vzz_axis": "at 81° to its shortest bond (to N)", "isotope": "55Mn", "quadrupole_coupling_size_MHz": 8.73, "highest_NQR_line_MHz": 2.62}, "Mn2": {"Vzz_1e21_V_per_m2": 2.05, "asymmetry": 0.86, "Vzz_axis": "at 22° to its shortest bond (to N)", "isotope": "55Mn", "quadrupole_coupling_size_MHz": 16.3, "highest_NQR_line_MHz": 4.41}, "Fe": {"Vzz_1e21_V_per_m2": -7.02, "asymmetry": 0.56}, "Zn": {"Vzz_1e21_V_per_m2": -5.51, "asymmetry": 0.12, "isotope": "67Zn", "quadrupole_coupling_size_MHz": 16.3, "highest_NQR_line_MHz": 4.86}, "N": {"Vzz_1e21_V_per_m2": -0.85, "asymmetry": 0.13, "isotope": "14N", "quadrupole_coupling_size_MHz": 0.418, "highest_NQR_line_MHz": 0.327}}}, "structure": {"cell": {"a": 2.84, "c": 13.019}, "sites": [["Mn", "2g", 0, 0, 0.3356], ["Mn", "2h", "1/3", "2/3", 0.1567], ["Fe", "1a", 0, 0, 0], ["Zn", "1d", "1/3", "2/3", 0.5], ["N", "2i", "2/3", "1/3", 0.2457]], "relaxed_in": "r²SCAN", "starting_structure": "a calculated one from the Open Quantum Materials Database"}, "ground_state": {"method": "r²SCAN", "program": "dft", "energy_above_hull_meV_per_atom": 118, "magnetic_order": "antiferromagnetic"}, "notes_on_the_results": {"notes": ["By Löwdin's projections, Mn1's d orbitals hold 5.62 electrons, and dxy + dx²−y² − (dxz + dyz)/2 − dz² is +0.04, with z along the axis of Vzz; Mn2's d orbitals hold 5.63 electrons, and dxy + dx²−y² − (dxz + dyz)/2 − dz² is +0.10, with z along the axis of Vzz. These counts move charge from anions to cations, so they compare only between sites with like neighbours, and to about 0.03 electron. A positive imbalance makes Vzz more positive, but uneven p orbitals, which aren't counted, often outweigh it.", "At Fe, Zn and N, a coarser mesh of k-points may change the gradient by up to a quarter, or by 0.04 × 10²¹ V/m² where it is small.", "Where the asymmetry is near 1, Vzz's sign and axis say little.", "The remaining notes are on the crystal's structure and ground state.", "In its magnetic order, a distortion shifts atoms by up to 0.06 Å, which is averaged out in the structure that is given."]}, "run_times": {"this_property": ["r²SCAN single point with electric field gradients, 2 runs (16 atoms, spin-polarised): 24 s (480 k-points) and 1.7 min (1,020 k-points) on 16 vCPUs.", "r²SCAN single point (16 atoms, 648 k-points, spin-polarised): 1.9 min on 16 vCPUs (Intel Xeon).", "Together these used 65 vCPU-minutes."]}}